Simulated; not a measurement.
{"formula": "MgIr4B4", "space_group": "P4_2/nmc", "property": "relaxed structure and formation energy", "method": {"name": "r²SCAN", "program": "our DFT code", "known_error": "On alloys and other crystals with few anions or none in our tests, it missed measured formation enthalpies by 0.05 eV per atom and volumes by 1.5% on average. Its competing phases and elements may have used any of our builds. Put on one zero, their energies agreed within 0.13 meV per atom in nine of ten, but about one magnetic run in fifty ended in another state."}, "notes": ["A learned potential took the relaxation's first steps, and DFT finished it. No distortion of lower symmetry was looked for, except any that an order of spins or orbitals brings, so the crystal may be unstable against one.", "The values with spin–orbit coupling rest on a further run, with no atom moved. All the others leave it out. In our tests on six compounds, our DFT code and VASP differed by 0.01 eV per atom on average in the coupling's effect on the formation energy.", "The hull is built from a list of measured and predicted phases of these elements, in the same method. Most of those were relaxed by a learned potential and then loosely by DFT, which in a few left the potential's cell as it was.", "In our tests the cohesive energies of 22 transition metals missed by 0.4 eV per atom on average, and a compound carries its elements' errors in proportion.", "The states at the Fermi level are averaged over about 0.1 eV.", "The formation energy is relative to hcp Mg, fcc Ir and α-rhombohedral B."], "structure": {"origin_choice": 2, "cell": {"a": 5.4, "c": 7.123}, "sites": [["Mg", "2a", 0.75, 0.25, 0.75], ["Ir", "8g", 0.25, 0.504, 0.5967], ["B", "8g", 0.25, 0.0737, 0.8967]], "relaxed_in": "r²SCAN", "before_relaxation": {"source": "a calculated one from the Alexandria database", "space_group": "P4_2/nmc", "origin_choice": 2, "cell": {"a": 5.43, "c": 7.184}, "sites": [["Mg", "2a", 0.75, 0.25, 0.75], ["Ir", "8g", 0.25, 0.5034, 0.5973], ["B", "8g", 0.25, 0.0744, 0.8963]]}}, "values": {"formation_energy_eV_per_atom": -0.299, "energy_above_hull_meV_per_atom": 89, "cohesive_energy_eV_per_atom": 6.41, "band_gap_eV": 0.0, "states_at_fermi_level_per_eV_per_atom": 0.3, "unenhanced_sommerfeld_coefficient_mJ_per_K2_per_mol_of_atoms": 0.71, "density_g_per_cm3": 13.37, "volume_Å3_per_atom": 11.54, "magnetic_order": "none", "formation_energy_with_spin_orbit_eV_per_atom": -0.275, "band_gap_with_spin_orbit_eV": 0.0, "states_at_fermi_level_with_spin_orbit_per_eV_per_atom": 0.31, "dimensions_of_bonding": 3, "is_polar": false, "nearest_neighbours_Å": {"B–B": 1.9, "Ir–B": 2.18, "Mg–Ir": 2.8}, "neighbours": {"Mg": "12 Ir (4 at 2.80 and 8 at 3.22 Å) and 12 B (8 at 3.05 and 4 at 3.06 Å)", "Ir": "5 B (1 at 2.18 and 4 at 2.20 Å), 6 Ir at 2.66 to 3.03 Å and 3 Mg (1 at 2.80 and 2 at 3.22 Å)", "B": "1 B at 1.90 Å, 5 Ir (1 at 2.18 and 4 at 2.20 Å) and 3 Mg (2 at 3.05 and 1 at 3.06 Å)"}, "lowest_mixture_of_other_formulas": [{"formula": "MgIr2B2", "space_group": "Fddd", "share_of_atoms": 0.556, "formation_energy_eV_per_atom": -0.491, "structure_is_by_analogy": true}, {"formula": "IrB", "space_group": "Cmcm", "share_of_atoms": 0.444, "formation_energy_eV_per_atom": -0.26, "structure_is_by_analogy": true}], "energy_above_that_mixture_meV_per_atom": 89}, "notes_on_the_results": {"notes": ["Another structure of this formula, one from Alexandria in space group P4_2/n, lies 66 meV per atom below the crystal. That structure has a formation energy of −0.365 eV per atom and 12.6 Å³ per atom, and is listed with 18 atoms in its primitive cell. On its own mesh of k-points, that structure's gap is zero in r²SCAN.", "No lower state came from starting with parallel spins."]}, "run_times": {"relaxation_and_ground_state": ["The learned potential PET-MAD, first guess at the structure, which DFT may not use (18 atoms): 17 s on 4 vCPUs (Intel Xeon).", "Our DFT code, r²SCAN single point, 4 runs (18 atoms): from 10 s (150 k-points, light settings) to 18 s (150 k-points, spin-polarised, light settings) on 4 vCPUs (Intel Xeon), summing to 62 s.", "Our DFT code, r²SCAN single point (18 atoms, 567 k-points): 17 s on 16 vCPUs (Intel Xeon).", "Our DFT code, r²SCAN relaxation (18 atoms, 192 k-points, 6 steps): 12 s on 16 vCPUs (Intel Xeon).", "Our DFT code, r²SCAN single point with band energies (18 atoms, 200 k-points, bands at 123 k-points): 5 s on 16 vCPUs (AMD EPYC).", "Our DFT code, r²SCAN single point with density of states (18 atoms, 108 k-points, 864-point k-mesh for the density of states): 10 s on 16 vCPUs (Intel Xeon).", "Our DFT code, r²SCAN+SOC single point with density of states (18 atoms, 108 k-points, 864-point k-mesh for the density of states): 36 s on 16 vCPUs (Intel Xeon).", "Together these used 27 vCPU-minutes."]}}